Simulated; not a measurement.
{"material": "amorphous La₆₀Ti₂₅Zr₁₀Si₅ oxide", "nominal_atomic_percent": {"La": 22.22, "O": 62.96, "Si": 1.85, "Ti": 9.26, "Zr": 3.7}, "how_its_cells_were_made": "The learned potential PET-MAD-S 1.6 cooled 6 melts of about 99 atoms (starting temperature 3900 to 4400 K) at 85 to 96 K/ps, with its pressure corrected to DFT's, to 45% of their starting temperature, and then to 300 K in a few ps. VASP, in r²SCAN+rVV10 without spin, then relaxed each glass's atoms and volume at 0 K. Springs kept the hot anions from pairing. So fast a quench leaves more disorder than a real glass has, and the composition may really crystallise or unmix.", "cell": "Number 6 of 6. One cell's values scatter about the glass's.", "atoms_in_the_cell": {"La": 22, "O": 61, "Si": 2, "Ti": 9, "Zr": 3}, "structure": {"method": "A learned potential's quench, last relaxed in r²SCAN+rVV10 by our DFT code.", "cubic_cell_side_angstrom": 11.219, "positions_angstrom": {"La": [[9.35, 8.3, 6.26], [6.42, 7.35, 0.98], [10.45, 1.99, 1.63], [3.43, 4.8, 7.18], [2.67, 9.74, 6.7], [6.28, 7.36, 8.24], [10.16, 9.03, 1.66], [2.17, 5.78, 1.14], [1.14, 7.11, 9.29], [4.75, 1.39, 8.85], [10.58, 11.11, 4.72], [10.32, 4.76, 7.19], [3.54, 1.58, 1.09], [1.34, 3.64, 3.65], [9.09, 1.34, 9.25], [9.45, 5.52, 11.19], [5.09, 4.23, 2.85], [5.58, 1.23, 4.73], [1.34, 3.29, 9.89], [9.35, 6.02, 3.53], [5.4, 8.18, 4.54], [2.74, 9.02, 1.96]], "O": [[1.92, 3.33, 1.11], [5.28, 6.24, 6.22], [10.17, 7.22, 8.3], [8.01, 1.6, 4.01], [1.63, 3.74, 5.9], [6.11, 1.79, 2.05], [6.02, 5.36, 9.77], [5.17, 0.26, 11.03], [8.65, 7.18, 1.69], [10.43, 2.38, 5.34], [10.58, 7.83, 10.83], [8.67, 10.76, 6.39], [6.1, 0.76, 6.95], [5.54, 8.92, 10.36], [10.08, 10.27, 9.67], [1.44, 0.6, 5.92], [11.15, 2.42, 8.01], [8.07, 8.89, 8.15], [7.29, 10.13, 0.76], [8.6, 4.47, 5.09], [7.39, 4.25, 1.02], [5.27, 3.55, 7.85], [2.7, 2.45, 7.89], [8.26, 2.69, 7.17], [8.0, 7.36, 10.22], [2.91, 7.96, 5.04], [0.45, 8.99, 6.24], [4.13, 10.38, 8.51], [4.88, 8.28, 2.33], [8.36, 1.55, 0.65], [1.78, 9.54, 9.13], [10.96, 1.55, 10.64], [3.68, 7.66, 8.39], [4.95, 3.23, 11.16], [3.42, 11.07, 2.5], [3.34, 4.88, 9.82], [6.63, 10.56, 3.49], [7.75, 7.12, 5.15], [0.85, 1.3, 3.26], [11.02, 6.29, 5.26], [6.99, 2.41, 9.8], [1.43, 9.98, 3.88], [0.91, 7.44, 2.49], [0.87, 10.31, 0.86], [3.01, 5.13, 3.2], [0.51, 5.33, 10.8], [4.63, 5.65, 0.78], [2.41, 1.03, 10.3], [7.02, 10.93, 9.31], [9.13, 4.16, 9.33], [3.84, 10.96, 5.11], [2.82, 7.99, 11.04], [10.48, 4.3, 2.27], [6.05, 9.21, 6.59], [7.62, 5.57, 7.3], [3.42, 2.16, 3.74], [1.2, 5.18, 8.08], [6.31, 5.97, 3.56], [6.0, 3.73, 4.99], [10.16, 8.66, 3.99], [9.39, 11.14, 2.53]], "Si": [[6.3, 10.39, 10.69], [4.75, 4.78, 10.62]], "Ti": [[2.48, 0.4, 3.98], [6.89, 2.65, 0.49], [1.27, 2.2, 6.8], [3.67, 8.97, 9.61], [8.66, 2.66, 5.34], [9.35, 8.39, 9.51], [6.75, 5.42, 5.41], [7.53, 0.28, 2.32], [7.1, 10.49, 7.33]], "Zr": [[0.94, 7.87, 4.56], [0.81, 10.94, 10.27], [7.14, 3.96, 8.43]]}}, "density": {"method": "The volume that VASP's r²SCAN+rVV10 gave after the learned potential's quench.", "known_error": "It was 4% from the measured density (root mean square) in 45 oxide glasses and dense films.", "g_per_cm3": 5.64}, "thermal_conductivity": {"method": "Calculated by the harmonic theory of Allen and Feldman, in r²SCAN+rVV10 without spin, by our plane-wave PAW DFT code. That relaxed the cell's atoms again at its volume, to 0.003 eV/Å, and found its force constants by perturbation theory, at 500 eV and Γ. They were interpolated to 4×4×4 wavevectors, with the long-ranged forces of the Born charges. A mode's diffusivity sums its couplings to the others by the heat flux, and we gave that sum's delta function a Gaussian's standard deviation of 0.99 meV, which is four spacings of the lower half of the modes. The modes have Bose–Einstein statistics, and the structure is frozen at every temperature. Anharmonicity, the long free paths of sound waves, any electrons' heat and a film's interfaces are left out.", "known_error": "It usually reads low, and it failed its check on films. For about 55 bulk oxide glasses at room temperature, it gave a median 0.8 of the measured value, and 0.65 to 1.1 for eight in ten. About a quarter of those were measured as diffusivities, which we multiplied by our own heat capacities. For 19 oxide and nitride films the median was 0.8 too, but that range was 0.5 to 1.6, and it predicted the changes between one laboratory's films no better than assuming none. In–Zn and In–Ga–Zn oxides read 0.45 to 0.75, and no oxide of Hf or Zr could be checked. Other temperatures are nearly unchecked, and the cold values can be much lower still, as Si₃N₄'s was at 100 K.", "cautions": ["Some of these results are doubtful; see the notes after them."], "at_300_k_w_per_m_k": 0.754, "along_x_y_and_z_at_300_k_w_per_m_k": [0.789, 0.742, 0.731], "by_temperature_w_per_m_k": {"100 K": 0.411, "150 K": 0.547, "200 K": 0.643, "250 K": 0.709, "300 K": 0.754, "400 K": 0.81, "500 K": 0.84, "600 K": 0.858}, "notes_on_the_results": {"cautions": ["In this cell, some interpolated modes away from Γ are imaginary, and are left out."]}}, "dielectric_response": {"method": "Perturbation theory in r²SCAN+rVV10 by our DFT code, on a shifted 2×2×2 mesh, with the ions' part from the harmonic modes at Γ. One soft mode can dominate that part in a cell.", "known_error": "These weren't themselves checked against measurements. In 356 oxide cells both constants were a median 2% above those of a method in VASP, whose static constant erred by about 25% against measured oxides. That one was 1.6 to 1.8 times too high for five of nine films with much La or Zr, and only 0.4 to 0.6 of the four highest measured constants, those of Nb₂O₅, SrTa₂O₆, LaLuO₃ and a bismuth borate.", "electronic_dielectric_constant": 4.39, "static_dielectric_constant": 24.7, "mean_born_charges_e": {"La": 4.22, "O": -2.53, "Si": 3.45, "Ti": 4.45, "Zr": 4.91}}, "run_times": ["r²SCAN+rVV10 relaxation, perturbation theory with a field and Allen–Feldman sums in our DFT code (97 atoms): 607 s on 16 vCPUs (AMD EPYC)."]}